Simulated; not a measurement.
{"formula": "LiPb2YTe4", "space_group": "P2/m", "property": "refractive index and optical absorption", "method": {"name": "r²SCAN+rVV10 by independent particles, moved to HSE06's gap, without excitons, local fields, phonons or spin–orbit coupling", "program": "dft", "known_error": "In our test on PbTe, whose gap spin–orbit coupling nearly closes, this method falsely made it a solar cell of 28% efficiency."}, "notes": ["If p, d or f levels of Pb and Te form a band edge, spin–orbit coupling mixes them, which can brighten a weak or forbidden transition, though not one that parity forbids, and can shrink the spread between polarisations.", "The onsets share the error of HSE06's gap. In our tests on 56 compounds of Tl, Pb or Bi, HSE06 without spin–orbit coupling missed the measured gap by 0.5 eV on average, and was usually too wide.", "Coordinates of k are in the reciprocal axes of the conventional cell.", "The remaining notes are on the crystal's structure and ground state.", "The ground state's two gaps alone don't show whether spin–orbit coupling has inverted the bands.", "Without spin–orbit coupling, the gap in r²SCAN+rVV10 of a compound of Pb, Bi or Po can be far wider than the real one, as it is in PbTe and Bi₂Te₃.", "With spin–orbit coupling a gap in r²SCAN+rVV10 is usually too narrow, unless the bands are inverted, so it needn't be nearer the real one than the gap without."], "caution": "Some of these results are doubtful; see the notes after them.", "values": {"refractive_index_at_long_wavelengths": 3.36, "electronic_permittivity": 11.3, "refractive_index_at_589_nm": 4.17, "refractive_index_at_589_nm_by_polarisation": {"at 51° from c": 4.13, "along b": 4.15, "at 32° from a": 4.25}, "birefringence_at_long_wavelengths": 0.119, "birefringence_at_589_nm": 0.125, "abbe_number": null, "onset_of_direct_absorption_at_1_per_μm_eV": 1.84, "onset_above_band_gap_eV": 0.53, "onset_of_direct_absorption_at_10_per_μm_eV": 2.34, "direct_absorption_at_589_nm_per_μm": 3.2, "efficiency_of_an_ideal_solar_cell_0.5_μm_thick_by_direct_absorption_percent": 19.3}, "structure": {"cell": {"a": 7.653, "b": 4.457, "c": 7.788, "beta": 108.83}, "sites": [["Li", "1a", 0, 0, 0], ["Pb", "1f", 0, 0.5, 0.5], ["Pb", "1g", 0.5, 0, 0.5], ["Y", "1e", 0.5, 0.5, 0], ["Te", "2m", 0.253, 0, 0.7679], ["Te", "2n", 0.2439, 0.5, 0.2309]], "relaxed_in": "r²SCAN+rVV10", "starting_structure": "a calculated one from the Alexandria database"}, "ground_state": {"method": "r²SCAN+rVV10", "program": "dft", "energy_above_hull_meV_per_atom": 46, "magnetic_order": "none"}, "notes_on_the_results": {"notes": ["Spin–orbit coupling takes much of HSE06's gap, so this spectrum, which lacks it, may be far from the real one.", "Every transition is moved up by 0.24 eV, which makes the least direct gap 1.39 eV, as in HSE06. The band gap in HSE06 is 1.31 eV, and without phonons nothing is absorbed between the two.", "The transition across r²SCAN+rVV10's least direct gap, at the zone-boundary point k = (0, 0, 0.5), is weak: its Kane energy 2|p|²/m is 0.14 eV, as a mean over polarisations. The first transition at that point whose mean Kane energy is 1 eV or more lies 0.23 eV higher.", "Direct absorption that is under 1 per μm, but can still matter in a thick piece, begins at the least direct gap of 1.39 eV.", "Some polarisation reaches 1 per μm at 1.65 eV, and at 2.10 eV all of them do, a spread of 0.45 eV. The first polarisation lies along b and the last at 5° from c, 90° apart.", "Up to 8 eV, the mean ε₂, smoothed by 0.1 eV, has a peak of 30 at 3.6 eV.", "Light of 589 nm lies above the direct gap, so the index there is the real part of a complex one, which we haven't tested and which can change fast with the wavelength. The mean index rises by 0.6293 from 656 to 486 nm, for an Abbe number of 5.1, which doesn't count, since the crystal absorbs at or near those wavelengths.", "Sunlight (AM1.5G) offers 35.7 mA/cm² above the band gap of 1.31 eV, of which a film 500 nm thick on a mirror, with no reflection at its front, absorbs 21.0 by direct transitions. With only the radiative loss of a perfect absorber with that gap, a film's efficiency would be 19.3%.", "Spin–orbit coupling, which is left out, narrows the least direct gap by 0.69 eV, and may move the onsets by as much. The absorption at 589 nm could then be much stronger. A solar cell's efficiency could be far from this one."]}, "run_times": {"this_property": ["HSE06 single point with band energies (8 atoms, 54 k-points, bands at 8 k-points): 28 s on 16 vCPUs (Intel Xeon).", "r²SCAN+rVV10 single point with independent-particle optics (8 atoms, 80 k-points, 103 bands, k·p interpolation between the k-points): 1.7 min on 4 vCPUs (Intel Xeon).", "r²SCAN+rVV10 single point with independent-particle optics (8 atoms, 80 k-points, 1 k-point for the optics, 19 empty bands): 15 s on 4 vCPUs (AMD EPYC).", "Together these used 15 vCPU-minutes."]}}